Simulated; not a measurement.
{"series": "Exchange of OEt in Zn(OEt)2 with a co-reactant, in the gas", "what_changes": "the co-reactant", "about": "These values are gathered from the members' own records, and the series may have further members that aren't given here. A pair of members is compared in the methods that have both. The methods disagree on it if two put it in opposite orders, each by more than any stated margin, and it's otherwise too close to tell if one is within that margin. Signs are counted likewise. A percentage is null where the mean size is within the margin. Agreement between methods doesn't show that they're right.", "quantities": [{"quantity": "the reaction's enthalpy at 298 K, in kJ/mol", "methods_and_checks": ["Single points, in Gaussian bases, on PBE0-D3(BJ) structures, with shared vibrational and spin–orbit terms. CCSD(T) is in a triple-zeta basis, with MP2's correction to quadruple zeta. A member may never have been made. The check that follows covers only the members that are marked as within it. On 30 measured exchange enthalpies (nearly all the mean, per ligand, of replacing all of a centre's halides, methyls or hydrides with HF or water), ωB97M-V is off by a mean of 5 kJ/mol (11%), and passes the marks that were set beforehand."], "members": [{"member": "HF, which leaves F on the centre and gives H–OEt", "ωB97M-V": -34.0, "PBE0-D3(BJ)": -31.2, "r²SCAN-D4": -31.7, "ωB97M(2)": -30.1, "CCSD(T)": -23.0}, {"member": "NH3, which leaves NH2 on the centre and gives H–OEt", "ωB97M-V": 14.5, "PBE0-D3(BJ)": 14.6, "r²SCAN-D4": 19.0, "ωB97M(2)": 16.4, "CCSD(T)": 17.9}, {"member": "H2O, which leaves OH on the centre and gives H–OEt", "ωB97M-V": -2.8, "PBE0-D3(BJ)": -1.5, "r²SCAN-D4": -0.6, "ωB97M(2)": -1.6, "CCSD(T)": 2.6}, {"member": "H2S, which leaves SH on the centre and gives H–OEt", "ωB97M-V": -59.4, "PBE0-D3(BJ)": -63.6, "r²SCAN-D4": -56.1, "ωB97M(2)": -56.0, "CCSD(T)": -52.1}], "agreement": {"margin": 4.0, "all methods": {"on_each_member's_sign": {"agree": 3, "disagree": 0, "too_close_to_tell": 1}, "on_each_pair's_order": {"agree": 6, "disagree": 0}}, "PBE0-D3(BJ) against ωB97M-V": {"on_each_member's_sign": {"agree": 3, "disagree": 0, "too_close_to_tell": 1}, "on_each_pair's_order": {"agree": 6, "disagree": 0}, "mean_difference": 0.0, "mean_absolute_difference_as_percent_of_the_mean_size": 7.6, "mean_absolute_difference_in_changes_between_members_as_percent_of_their_mean_size": 8.8}, "r²SCAN-D4 against ωB97M-V": {"on_each_member's_sign": {"agree": 3, "disagree": 0, "too_close_to_tell": 1}, "on_each_pair's_order": {"agree": 6, "disagree": 0}, "mean_difference": 3.07, "mean_absolute_difference_as_percent_of_the_mean_size": 11.1, "mean_absolute_difference_in_changes_between_members_as_percent_of_their_mean_size": 3.1}, "ωB97M(2) against ωB97M-V": {"on_each_member's_sign": {"agree": 3, "disagree": 0, "too_close_to_tell": 1}, "on_each_pair's_order": {"agree": 6, "disagree": 0}, "mean_difference": 2.6, "mean_absolute_difference_as_percent_of_the_mean_size": 9.4, "mean_absolute_difference_in_changes_between_members_as_percent_of_their_mean_size": 3.8}, "CCSD(T) against ωB97M-V": {"on_each_member's_sign": {"agree": 3, "disagree": 0, "too_close_to_tell": 1}, "on_each_pair's_order": {"agree": 6, "disagree": 0}, "mean_difference": 6.77, "mean_absolute_difference_as_percent_of_the_mean_size": 24.5, "mean_absolute_difference_in_changes_between_members_as_percent_of_their_mean_size": 9.8}}}, {"quantity": "the saddle point's enthalpy over the separate reactants at 298 K, in kJ/mol", "methods_and_checks": ["Single points, in Gaussian bases, on PBE0-D3(BJ) structures, with shared vibrational and spin–orbit terms. CCSD(T) is in a triple-zeta basis, with MP2's correction to quadruple zeta. A member may never have been made. The check that follows covers only the members that are marked as within it. A check on 9 measured activation energies (of β-hydride elimination from alkyls of B, Al and Ga, and of the decay of SiH4, Si2H6 and GeH4) missed its marks, as only 5 gave a saddle in PBE0. With ωB97M-V added for such saddles, 9 of the same cases give one, and ωB97M-V is off by a mean of 10 kJ/mol (6.3%), and most on Si2H6, whose saddle lies under its products. Its changes between like molecules are 83% off, and too few are clear for a verdict. Any complex of the two reactants isn't calculated here. Where a Lewis acid meets a base such as NH3 or H2O, the barrier from their complex can be higher by 100 kJ/mol or more."], "members": [{"member": "HF, which leaves F on the centre and gives H–OEt", "note": "The saddle lies below the separate reactants, which first bind to each other. In enthalpy the saddle lies below the separate products, so parting those takes more than this barrier.", "ωB97M-V": -50.0, "PBE0-D3(BJ)": -52.2, "r²SCAN-D4": -58.3, "ωB97M(2)": -46.0, "CCSD(T)": -49.8}, {"member": "NH3, which leaves NH2 on the centre and gives H–OEt", "note": "The saddle lies below the separate reactants, which first bind to each other. In enthalpy the saddle lies below the separate products, so parting those takes more than this barrier.", "ωB97M-V": -5.6, "PBE0-D3(BJ)": -13.2, "r²SCAN-D4": -12.3, "ωB97M(2)": -3.3, "CCSD(T)": -11.4}, {"member": "H2O, which leaves OH on the centre and gives H–OEt", "note": "The saddle lies below the separate reactants, which first bind to each other. In enthalpy the saddle lies below the separate products, so parting those takes more than this barrier.", "ωB97M-V": -23.4, "PBE0-D3(BJ)": -27.7, "r²SCAN-D4": -30.9, "ωB97M(2)": -20.8, "CCSD(T)": -28.6}, {"member": "H2S, which leaves SH on the centre and gives H–OEt", "note": "The saddle lies below the separate reactants, which first bind to each other.", "ωB97M-V": -16.4, "PBE0-D3(BJ)": -29.6, "r²SCAN-D4": -30.6, "ωB97M(2)": -15.6, "CCSD(T)": -18.4}], "agreement": {"margin": 4.0, "all methods": {"on_each_member's_sign": {"agree": 3, "disagree": 0, "too_close_to_tell": 1}, "on_each_pair's_order": {"agree": 5, "disagree": 0, "too_close_to_tell": 1}}, "PBE0-D3(BJ) against ωB97M-V": {"on_each_member's_sign": {"agree": 4, "disagree": 0}, "on_each_pair's_order": {"agree": 5, "disagree": 0, "too_close_to_tell": 1}, "mean_difference": -6.83, "mean_absolute_difference_as_percent_of_the_mean_size": 28.6, "mean_absolute_difference_in_changes_between_members_as_percent_of_their_mean_size": 25.9}, "r²SCAN-D4 against ωB97M-V": {"on_each_member's_sign": {"agree": 4, "disagree": 0}, "on_each_pair's_order": {"agree": 5, "disagree": 0, "too_close_to_tell": 1}, "mean_difference": -9.18, "mean_absolute_difference_as_percent_of_the_mean_size": 38.5, "mean_absolute_difference_in_changes_between_members_as_percent_of_their_mean_size": 16.6}, "ωB97M(2) against ωB97M-V": {"on_each_member's_sign": {"agree": 3, "disagree": 0, "too_close_to_tell": 1}, "on_each_pair's_order": {"agree": 6, "disagree": 0}, "mean_difference": 2.42, "mean_absolute_difference_as_percent_of_the_mean_size": 10.2, "mean_absolute_difference_in_changes_between_members_as_percent_of_their_mean_size": 7.1}, "CCSD(T) against ωB97M-V": {"on_each_member's_sign": {"agree": 4, "disagree": 0}, "on_each_pair's_order": {"agree": 6, "disagree": 0}, "mean_difference": -3.2, "mean_absolute_difference_as_percent_of_the_mean_size": 13.8, "mean_absolute_difference_in_changes_between_members_as_percent_of_their_mean_size": 15.1}}}]}